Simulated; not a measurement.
{"formula": "ErAu", "space_group": "Pm-3m", "property": "formation and cohesive energy", "units": {"formation energy": "eV per atom"}, "notes": ["The measured volume is a single paper's, mostly at room temperature, and other papers' can differ from it by 1 or 2%.", "These energies are for 0 K, without zero-point motion, and without spin–orbit coupling unless their method names it.", "The starting structure is a measured one from the Crystallography Open Database, with 2 atoms in the primitive cell.", "Our PAW files hold the 4f electrons of Er in the core, as those of a trivalent ion, so its 4f moments and levels are left out unless a method treats that shell by name.", "A method without structure_from relaxed the crystal itself. Its time sums all of its runs on this crystal, with any search of magnetic orders. A method with structure_from starts from that ground state, whose runs its time leaves out, and so does one with relaxed_again_from, which then relaxes the crystal by its own method. Runs on elements and free atoms, which many crystals share, are mostly left out too. Machines differ, so like runs' times can differ severalfold. K-points are counted before symmetry."], "calculated": {"learned potentials": [{"method": "MACE-MPA-0 (a learned potential that was trained on PBE), at its own relaxed structure and not DFT's", "program": "UPET 0.3.1; MACE 0.3.16; ASE 3.30", "values": {"formation energy": -0.89}, "vCPU_hours": 0.16, "longest_run": "The learned potentials MACE-MPA-0, PET-MAD, PET-OMat and PET-OMATPES, relaxation in each (1 atom): 28 s on 4 vCPUs (AMD EPYC)", "time_is_shared_with": ["PET-OMat"]}, {"method": "PET-OMat (a learned potential that was trained on PBE), at its own relaxed structure and not DFT's", "program": "UPET 0.3.1; MACE 0.3.16; ASE 3.30", "values": {"formation energy": -0.899}, "vCPU_hours": 0.16, "longest_run": "The learned potentials MACE-MPA-0, PET-MAD, PET-OMat and PET-OMATPES, relaxation in each (1 atom): 28 s on 4 vCPUs (AMD EPYC)", "time_is_shared_with": ["MACE-MPA-0"]}], "the local density approximation": [{"method": "LDA", "program": "our DFT code", "notes": ["Its PAW files were made for PBE, and in tests two programs' LDA formation energies typically differed by 0.01 eV per atom, and by 0.02 in oxides."], "values": {"formation energy": -0.919}, "volume_above_measured_percent": -5.4, "vCPU_hours": 0.027, "longest_run": "Our DFT code, LDA relaxation (2 atoms, 5,324 k-points, 4 steps): 9 s on 4 vCPUs (AMD EPYC)"}], "GGAs": [{"method": "AM05", "program": "VASP 6.6.1", "values": {"formation energy": -0.866}, "volume_above_measured_percent": -2.1}, {"method": "BLYP", "program": "our DFT code", "values": {"formation energy": -0.974}, "volume_above_measured_percent": 7.8, "vCPU_hours": 0.032, "longest_run": "Our DFT code, BLYP relaxation (2 atoms, 2,048 k-points, 7 steps): 9 s on 4 vCPUs (AMD EPYC)"}, {"method": "PBE", "program": "VASP 6.6.1", "values": {"formation energy": -0.891}, "volume_above_measured_percent": 2.8}, {"method": "PBE", "program": "our DFT code", "values": {"formation energy": -0.891}, "volume_above_measured_percent": 2.8, "vCPU_hours": 0.026, "longest_run": "Our DFT code, PBE relaxation (2 atoms, 4,394 k-points, 4 steps): 8 s on 4 vCPUs (AMD EPYC)"}, {"method": "PBEsol", "program": "our DFT code", "values": {"formation energy": -0.895}, "volume_above_measured_percent": -2.2, "vCPU_hours": 0.024, "longest_run": "Our DFT code, PBEsol relaxation (2 atoms, 5,324 k-points, 4 steps): 7 s on 4 vCPUs (AMD EPYC)"}, {"method": "PBEsol", "program": "VASP 6.6.1", "values": {"formation energy": -0.895}, "volume_above_measured_percent": -2.2}, {"method": "revPBE", "program": "our DFT code", "values": {"formation energy": -0.881}, "volume_above_measured_percent": 5.1, "vCPU_hours": 0.051, "longest_run": "Our DFT code, revPBE relaxation (2 atoms, 2,048 k-points, 5 steps): 7 s on 4 vCPUs (AMD EPYC)"}, {"method": "RPBE", "program": "our DFT code", "values": {"formation energy": -0.877}, "volume_above_measured_percent": 6.0, "vCPU_hours": 0.062, "longest_run": "Our DFT code, RPBE relaxation (2 atoms, 2,048 k-points, 7 steps): 9 s on 4 vCPUs (AMD EPYC)"}], "GGAs with dispersion forces": [{"method": "BEEF-vdW", "program": "VASP 6.6.1", "values": {"formation energy": -0.849}, "volume_above_measured_percent": 4.5}, {"method": "optB86b-vdW", "program": "VASP 6.6.1", "values": {"formation energy": -0.924}, "volume_above_measured_percent": -0.3}, {"method": "optB88-vdW", "program": "VASP 6.6.1", "values": {"formation energy": -0.957}, "volume_above_measured_percent": 1.4}, {"method": "PBE+D3", "program": "our DFT code", "values": {"formation energy": -0.884}, "volume_above_measured_percent": -1.0, "vCPU_hours": 0.027, "longest_run": "Our DFT code, PBE+D3 relaxation (2 atoms, 2,048 k-points, 5 steps): 7 s on 4 vCPUs (AMD EPYC)"}, {"method": "rev-vdW-DF2", "program": "VASP 6.6.1", "values": {"formation energy": -0.928}, "volume_above_measured_percent": 0.0}, {"method": "revPBE+D3", "program": "our DFT code", "values": {"formation energy": -0.854}, "volume_above_measured_percent": -2.1, "vCPU_hours": 0.034, "longest_run": "Our DFT code, revPBE+D3 relaxation (2 atoms, 2,048 k-points, 7 steps): 9 s on 4 vCPUs (AMD EPYC)"}, {"method": "rVV10", "program": "VASP 6.6.1", "values": {"formation energy": -0.891}, "volume_above_measured_percent": 4.7}, {"method": "vdW-DF-cx", "program": "VASP 6.6.1", "values": {"formation energy": -0.916}, "volume_above_measured_percent": -1.8}, {"method": "vdW-DF2", "program": "VASP 6.6.1", "values": {"formation energy": -0.945}, "volume_above_measured_percent": 11.0}, {"method": "vdW-DF3-opt2", "program": "VASP 6.6.1", "values": {"formation energy": -0.93}, "volume_above_measured_percent": -0.5}, {"method": "BEEF-vdW, with its ensemble's spread", "program": "VASP 6.6.1", "relaxed_again_from": "r²SCAN", "uncertainty_of_the_calculation": {"formation energy": 0.15}, "values": {"formation energy": -0.849}}], "meta-GGAs": [{"method": "LAK", "program": "VASP 6.6.1", "values": {"formation energy": -0.843}, "volume_above_measured_percent": 5.1}, {"method": "MS2", "program": "VASP 6.6.1", "values": {"formation energy": -0.865}, "volume_above_measured_percent": -2.1}, {"method": "OFR2", "program": "VASP 6.6.1", "notes": ["In our tests this functional took one or more elements, which it isn't run on, to energies that seem too low by over 0.1 eV per atom. A compound could do the same."], "values": {"formation energy": -0.91}, "volume_above_measured_percent": -2.0}, {"method": "revTPSS", "program": "VASP 6.6.1", "notes": ["In our tests this functional took one or more elements, which it isn't run on, to energies that seem too low by over 0.1 eV per atom. A compound could do the same."], "values": {"formation energy": -0.834}, "volume_above_measured_percent": -1.4}, {"method": "r²SCAN+D3", "program": "our DFT code", "values": {"formation energy": -0.958}, "volume_above_measured_percent": -1.6, "vCPU_hours": 0.041, "longest_run": "Our DFT code, r²SCAN+D3 relaxation (2 atoms, 5,324 k-points, 4 steps): 12 s on 4 vCPUs (AMD EPYC)"}, {"method": "SCAN", "program": "VASP 6.6.1", "values": {"formation energy": -1.123}, "volume_above_measured_percent": -2.8}], "hybrid functionals": [{"method": "HSE06", "program": "our DFT code", "values": {"formation energy": -0.895}, "volume_above_measured_percent": 1.6, "vCPU_hours": 0.71, "longest_run": "Our DFT code, HSE06 relaxation (2 atoms, 11×11×11 k-mesh, 4 steps): 2.3 min on 16 vCPUs (AMD EPYC)"}, {"method": "HSE06+D3", "program": "our DFT code", "values": {"formation energy": -0.916}, "volume_above_measured_percent": -3.9, "vCPU_hours": 0.83, "longest_run": "Our DFT code, HSE06+D3 relaxation (2 atoms, 11×11×11 k-mesh, 5 steps): 2.9 min on 16 vCPUs (AMD EPYC)"}, {"method": "PBE0", "program": "our DFT code", "values": {"formation energy": -0.884}, "volume_above_measured_percent": 1.5, "vCPU_hours": 2.8, "longest_run": "Our DFT code, PBE0 relaxation (2 atoms, 11×11×11 k-mesh, 4 steps): 10 min on 16 vCPUs (AMD EPYC)"}, {"method": "r²SCAN0", "program": "our DFT code", "values": {"formation energy": -0.943}, "volume_above_measured_percent": -0.2, "vCPU_hours": 0.76, "longest_run": "Our DFT code, r²SCAN0 relaxation (2 atoms, 11×11×11 k-mesh, 4 steps): 2.7 min on 16 vCPUs (AMD EPYC)"}, {"method": "r²SCANh", "program": "our DFT code", "values": {"formation energy": -0.953}, "volume_above_measured_percent": -0.1, "vCPU_hours": 0.98, "longest_run": "Our DFT code, r²SCANh relaxation (2 atoms, 11×11×11 k-mesh, 4 steps): 3.5 min on 16 vCPUs (AMD EPYC)"}, {"method": "HSE06, corrected for spin–orbit coupling", "program": "our DFT code", "structure_from": "HSE06", "spin_orbit_shift_from": {"formation energy": "r²SCAN+SOC in VASP"}, "values": {"formation energy": -0.898}}], "the RPA": [{"method": "RPA", "program": "VASP 6.6.1", "structure_from": "r²SCAN", "uncertainty_of_the_calculation": {"formation energy": 0.09}, "notes": ["The RPA's orbitals, r²SCAN's and not PBEsol's, were chosen here partly because they matched measured energies and volumes slightly better, in tests that may have included this crystal."], "values": {"formation energy": -0.88}}]}, "without_a_value": [{"methods": ["HSE06 in VASP"], "why": "Our set-up doesn't run it."}, {"methods": ["r²SCAN in ABINIT"], "why": "Our set-up doesn't run it."}, {"methods": ["r²SCAN-L in VASP"], "why": "Our set-up doesn't run it."}, {"methods": ["AFQMC on cohesion, on r²SCAN in our DFT code"], "why": "Our set-up doesn't run it: AFQMC isn't set up for Er, for want of an atomic dataset with which its Hartree–Fock and RPA parts are known to be sound."}, {"methods": ["diffusion Monte Carlo on cohesion, on r²SCAN in our DFT code"], "why": "Our set-up doesn't run it: This tool has no energy for a free atom of Er."}]}